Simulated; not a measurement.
{"formula": "RaAuO2", "space_group": "C2/m", "property": "electric field gradients and quadrupole couplings", "method": {"name": "r²SCAN", "program": "dft", "known_error": "These runs use's own PAW data, which differ from the ground state's."}, "notes": ["The gradients are for atoms at rest. Vzz is the tensor's principal value of largest size. A coupling is the size of eQVzz/h, for the isotope's tabulated quadrupole moment Q (Stone, IAEA, INDC(NDS)-0833, 2021). A site's number counts its element's sites in the structure's order.", "Spin–orbit coupling is left out, which can move the gradients at and beside Au. In our tests it moved some heavy elements' by next to nothing, and Bi's in Bi₂Se₃ by over half.", "We haven't compared a gradient at Ra with measurement, so the known error doesn't cover it.", "The remaining notes are on the crystal's structure and ground state.", "Nearly all the compounds of Ra from which the hull is built are copies of like elements' compounds, so a missing competing phase is likelier than usual.", "In our tests on compounds of Rh, Ir, Pd, Pt or Au with oxygen or a halogen, the gap in r²SCAN was typically 30 to 50% narrower than HSE06's, which may itself be too wide."], "caution": "Some of these results are doubtful; see the notes after them.", "values": {"sites": {"Ra": {"Vzz_1e21_V_per_m2": 44.2, "asymmetry": 0.98}, "Au1": {"Vzz_1e21_V_per_m2": -26.4, "asymmetry": 0.66, "Vzz_axis": "along b (towards a neighbouring O)", "isotope": "197Au", "quadrupole_coupling_size_MHz": 350, "highest_NQR_line_MHz": 187}, "Au2": {"Vzz_1e21_V_per_m2": -41.0, "asymmetry": 0.51, "Vzz_axis": "towards a neighbouring O", "isotope": "197Au", "quadrupole_coupling_size_MHz": 542, "highest_NQR_line_MHz": 283}, "O1": {"Vzz_1e21_V_per_m2": 14.5, "asymmetry": 0.19, "isotope": "17O", "quadrupole_coupling_size_MHz": 8.99, "highest_NQR_line_MHz": 2.68}, "O2": {"Vzz_1e21_V_per_m2": 14.3, "asymmetry": 0.95, "isotope": "17O", "quadrupole_coupling_size_MHz": 8.82, "highest_NQR_line_MHz": 2.35}}}, "structure": {"cell": {"a": 7.457, "b": 10.336, "c": 3.995, "beta": 90.29}, "sites": [["Ra", "4e", 0.25, 0.25, 0], ["Au", "2c", 0, 0, 0.5], ["Au", "2d", 0, 0.5, 0.5], ["O", "4h", 0, 0.195, 0.5], ["O", "4i", 0.2523, 0, 0.706]], "relaxed_in": "r²SCAN", "starting_structure": "a guess, made by putting other elements into another crystal's structure, with its cell estimated from like compounds, by learned potentials and a fit to DFT's volumes"}, "ground_state": {"method": "r²SCAN", "program": "dft", "energy_above_hull_meV_per_atom": 35, "magnetic_order": "none"}, "notes_on_the_results": {"notes": ["By Löwdin's projections in the DFT code, Au1's d orbitals hold 9.04 electrons, and dxy + dx²−y² − (dxz + dyz)/2 − dz² is +0.29, with z along the axis of Vzz; Au2's d orbitals hold 9.47 electrons, and dxy + dx²−y² − (dxz + dyz)/2 − dz² is +0.40, with z along the axis of Vzz. These counts move charge from anions to cations, so they compare only between sites with like neighbours, and to about 0.03 electron. A positive imbalance makes Vzz more positive, but uneven p orbitals, which aren't counted, often outweigh it.", "The gradient at Au1 and Au2 is less sure than the known error says. Those of linear gold(I) were 11 to 38% too small, and those of square-planar gold(III) up to 1.9 mm/s off, most of all where the measured one is near zero.", "Where the asymmetry is near 1, Vzz's sign and axis say little."]}, "run_times": {"this_property": ["r²SCAN single point with electric field gradients (8 atoms, 250 k-points): 35 s on 4 vCPUs (Intel Xeon).", "r²SCAN single point (8 atoms, 250 k-points): 45 s on 4 vCPUs (Intel Xeon).", "Together these used 5.3 vCPU-minutes."]}}